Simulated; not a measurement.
{"formula": "ZrGeTe3Se", "space_group": "Cmc2_1", "property": "large polarons", "method": {"name": "r²SCAN+rVV10, by Fröhlich's model and Feynman's solution of it, from the band masses, the Born charges and the vibrations at Γ, with the response to a field in r²SCAN", "program": "dft", "known_error": "In our tests on six simple semiconductors and halides, the electrons' coupling lay within 20% of the value that follows from measurements in five (listed by Devreese, arXiv:cond-mat/0004497) and was half of it in CuCl (whose measured phonon we took from memory), and holes, edges of d or f bands and compounds of Pb, Bi or Po weren't tested."}, "notes": ["Spin–orbit coupling is left out. Where an edge is made of the levels of Te or Se, other than s levels, it can change that carrier's mass severalfold, and the other values change with the mass.", "Masses are in electron masses, at the polar phonons' energy from each band edge, and α is the Fröhlich coupling. The model leaves out short-range forces, which can trap a carrier whatever its α.", "Here k is in the reciprocal vectors of the cell that is given.", "The remaining notes are on the crystal's structure and ground state.", "Without spin–orbit coupling, a narrow gap in r²SCAN+rVV10 of a compound of Sb, Te, Hg or Tl can be too wide as well as too narrow."], "caution": "Some of these results are doubtful; see the notes after them.", "structure": {"cell": {"a": 3.949, "b": 16.82, "c": 10.538}, "sites": [["Zr", "4a", 0, 0.1559, 0], ["Ge", "4a", 0, 0.275, 0.1925], ["Te", "4a", 0, 0.1196, 0.7156], ["Te", "4a", 0, 0.3918, 0.7002], ["Te", "4a", 0, 0.4756, 0.4779], ["Se", "4a", 0, 0.2392, 0.4211]], "relaxed_in": "r²SCAN+rVV10", "starting_structure": "a calculated one from the Open Quantum Materials Database"}, "values": {"electron_frohlich_coupling": 0.332, "electron_polaron_binding_meV": 6.3, "electron_polaron_mass_m_e": 0.5, "hole_frohlich_coupling": 0.366, "hole_polaron_binding_meV": 7.0, "hole_polaron_mass_m_e": 0.56, "mean_longitudinal_polar_phonon_meV": 19}, "ground_state": {"method": "r²SCAN+rVV10", "program": "dft", "energy_above_hull_meV_per_atom": 6, "magnetic_order": "none"}, "notes_on_the_results": {"notes": ["ε∞ is 11.33 and ε₀ is 14.3, and 1/ε∞ − 1/ε₀, as a mean over directions, is 0.0174. The longitudinal polar modes that screen most lie between 8 and 28 meV. One mean stands for them only roughly.", "Electrons, at the zone-boundary point k = (0, 0, 0.5): the conductivity mass is 0.47, and α uses ⟨√m⟩² = 0.49, over 2 bands. Summed over the polar modes, α is 0.33, and with a mean phonon of 19 meV the length √(ħ/2mω) is 20.4 Å. The polaron is bound by 6.3 meV, and its mass is 0.50. By direction and band, the masses run from about 0.30 to 1.3 or more, so one mass stands for them only roughly. Another valley at the zone-boundary point k = (0, 1, 0), 0.13 eV further from the gap, is left out.", "Holes, at the zone-boundary point k = (0, 1, 0): the conductivity mass is 0.52, and α uses ⟨√m⟩² = 0.57. Summed over the polar modes, α is 0.37, and with a mean phonon of 19 meV the length √(ħ/2mω) is 18.8 Å. The polaron is bound by 7.0 meV, and its mass is 0.56. By direction and band, the masses run from about 0.32 to 1.1 or more, so one mass stands for them only roughly.", "With so narrow a calculated gap, ε∞ and a light band's mass can be far off, and the polarons' values with them."]}, "run_times": {"this_property": ["r²SCAN+rVV10 finite-difference Γ-point phonons with their ground state (12 atoms, 120 k-points): 4.7 min on 16 vCPUs (Intel Xeon).", "r²SCAN DFPT permittivity and Born charges with their ground state (12 atoms, 120 k-points, further k-points of its own for the field's response): 2.3 min on 16 vCPUs (Intel Xeon).", "r²SCAN+rVV10 single point with band energies, 2 runs (12 atoms, 81 k-points, bands at 56 k-points): 13 to 42 s each on 16 vCPUs (Intel Xeon).", "r²SCAN+rVV10 single point with band energies, 2 runs (12 atoms, 81 k-points, bands at 4 k-points): 29 to 30 s each on 4 vCPUs (Intel Xeon).", "Together these used 2.2 vCPU-hours."]}}